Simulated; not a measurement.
{"formula": "Hf3ZrN4", "space_group": "Pm-3m", "property": "relaxed structure and formation energy", "method": {"name": "r²SCAN", "program": "dft", "known_error": "On compounds other than oxides and halides in our tests, it missed measured formation enthalpies by 0.06 eV per atom and volumes by 1.6% on average. Its competing phases and elements may have used one too. Put on one zero, their energies agreed within 0.13 meV per atom in nine of ten, but about one magnetic run in fifty ended in another state."}, "notes": ["A learned potential took the relaxation's first steps, and DFT finished it. No distortion of lower symmetry was looked for, except any that an order of spins or orbitals brings, so the crystal may be unstable against one.", "The values with spin–orbit coupling rest on a further run, with no atom moved. All the others leave it out.", "The hull is built from a list of measured and predicted phases of these elements, in the same method. Most of those were relaxed by a learned potential and then loosely by DFT, which in a few left the potential's cell as it was.", "In our tests the cohesive energies of 22 transition metals missed by 0.4 eV per atom on average, and a compound carries its elements' errors in proportion.", "The states at the Fermi level are averaged over about 0.1 eV.", "A label such as N1 counts that element's sites, in the structure's order.", "The formation energy is relative to hcp Hf, ω-Zr (lower in r²SCAN than its usual form) and N₂ molecules."], "values": {"formation_energy_eV_per_atom": -1.892, "energy_above_hull_meV_per_atom": 51, "cohesive_energy_eV_per_atom": 7.38, "band_gap_eV": 0.0, "states_at_fermi_level_per_eV_per_atom": 0.31, "unenhanced_sommerfeld_coefficient_mJ_per_K2_per_mol_of_atoms": 0.73, "density_g_per_cm3": 12.11, "volume_Å3_per_atom": 11.7, "magnetic_order": "none", "formation_energy_with_spin_orbit_eV_per_atom": -1.888, "band_gap_with_spin_orbit_eV": 0.0, "states_at_fermi_level_with_spin_orbit_per_eV_per_atom": 0.31, "dimensions_of_bonding": 3, "is_polar": false, "nearest_neighbours_Å": {"Hf–N": 2.27, "Zr–N": 2.27}, "neighbours": {"Hf": "6 N at 2.27 Å, 8 Hf at 3.21 Å and 4 Zr at 3.21 Å [HfN₆ octahedron]", "Zr": "6 N at 2.27 Å and 12 Hf at 3.21 Å [ZrN₆ octahedron]", "N1": "6 Hf at 2.27 Å", "N2": "4 Hf at 2.27 Å and 2 Zr at 2.27 Å"}, "lowest_mixture_of_other_formulas": [{"formula": "HfN", "space_group": "P6_3/mmc", "share_of_atoms": 0.5, "formation_energy_eV_per_atom": -1.918, "structure_is_from": "OQMD"}, {"formula": "HfZrN2", "space_group": "P6_3/mmc", "share_of_atoms": 0.5, "formation_energy_eV_per_atom": -1.97, "structure_is_from": "Alexandria"}], "energy_above_that_mixture_meV_per_atom": 51}, "structure": {"cell": {"a": 4.541}, "sites": [["Hf", "3c", 0, 0.5, 0.5], ["Zr", "1a", 0, 0, 0], ["N", "1b", 0.5, 0.5, 0.5], ["N", "3d", 0.5, 0, 0]], "relaxed_in": "r²SCAN", "before_relaxation": {"source": "a calculated one from the Alexandria database", "space_group": "Pm-3m", "cell": {"a": 4.559}, "sites": [["Hf", "3c", 0, 0.5, 0.5], ["Zr", "1a", 0, 0, 0], ["N", "1b", 0.5, 0.5, 0.5], ["N", "3d", 0.5, 0, 0]]}}, "notes_on_the_results": {"notes": ["Through its 6 N, Hf shares edges with 8 Hf and 4 Zr, and corners with 6 Hf (Hf–N–Hf 180°). Through its 6 N, Zr shares edges with 12 Hf, and corners with 6 Zr (Zr–N–Zr 180°).", "Another structure of this formula, one from Alexandria in space group P6_3/mmc, lies 21 meV per atom below the crystal. That structure has a formation energy of −1.914 eV per atom and 11.7 Å³ per atom, and is listed with 16 atoms in its primitive cell. On its own mesh of k-points, that structure's gap is zero in r²SCAN.", "The HfN in the mixture lies 39 meV per atom below a measured form, which is in space group Fm-3m (COD 1539063).", "No lower state came from starting with parallel spins."]}, "run_times": {"relaxation_and_ground_state": ["The learned potential PET-MAD, first guess at the structure, which DFT may not use (8 atoms): 11 s on 4 vCPUs (Intel Xeon).", "r²SCAN single point, 5 runs (8 atoms): from 6 s (500 k-points, light settings) to 11 s (500 k-points, spin-polarised, light settings) on 4 vCPUs (AMD EPYC), summing to 43 s.", "r²SCAN relaxation (8 atoms, 500 k-points, 5 steps): 10 s on 4 vCPUs (AMD EPYC).", "r²SCAN single point with band energies (8 atoms, 500 k-points, bands at 91 k-points): 12 s on 4 vCPUs (AMD EPYC).", "r²SCAN single point with density of states (8 atoms, 256 k-points, 2,048-point k-mesh for the density of states): 10 s on 4 vCPUs (AMD EPYC).", "r²SCAN+SOC single point with density of states (8 atoms, 256 k-points, 2,048-point k-mesh for the density of states): 10 s on 16 vCPUs (AMD EPYC).", "Together these used 8.4 vCPU-minutes."]}}